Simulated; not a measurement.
{"formula": "Co2CrTi3(PO4)6", "space_group": "R3", "property": "band gap", "method": {"name": "HSE06, without phonons or spin–orbit coupling", "program": "dft", "known_error": "In our tests on 44 magnetic insulators of 3d metals, HSE06 missed the measured gap, mostly an edge of absorption, by 0.7 eV on average, and was usually too wide."}, "notes": ["HSE06 can hold up moments and open a false gap in a compound that is really a metal, as many with one d electron or a mixed valence are.", "Coordinates of k are in the reciprocal axes of the conventional cell.", "The remaining notes are on the crystal's structure and ground state.", "r²SCAN+U can choose the wrong magnetic order, or give one to a crystal that really has none."], "caution": "Some of these results are doubtful; see the notes after them.", "structure": {"cell": {"a": 8.566, "c": 20.526}, "sites": [["Co", "3a", 0, 0, -0.0006], ["Co", "3a", 0, 0, 0.4983], ["Cr", "3a", 0, 0, 0.6389], ["Ti", "3a", 0, 0, 0.1448], ["Ti", "3a", 0, 0, 0.3572], ["Ti", "3a", 0, 0, 0.8538], ["P", "9b", 0.0038, 0.2938, 0.7473], ["P", "9b", 0.0009, 0.703, 0.2504], ["O", "9b", 0.017, 0.1956, 0.8082], ["O", "9b", 0.004, 0.1975, 0.6862], ["O", "9b", 0.0032, 0.7994, 0.312], ["O", "9b", 0.0231, 0.1912, 0.4247], ["O", "9b", 0.0117, 0.8334, 0.9215], ["O", "9b", 0.1477, 0.6754, 0.8569], ["O", "9b", 0.1698, 0.4869, 0.7431], ["O", "9b", 0.1694, 0.6854, 0.24]], "relaxed_in": "r²SCAN+U (U = 2.3 eV on Co, 1 eV on Cr and 1.4 eV on Ti)", "starting_structure": "a calculated one from the Materials Project"}, "values": {"band_gap_eV": 1.46, "gap_type": "direct", "valence_top_at": "zone-boundary point k = (0, 0, 1.5)", "conduction_bottom_at": "zone-boundary point k = (0, 0, 1.5)", "least_direct_gap_eV": 1.46, "sizes_of_the_largest_moments_within_atomic_spheres_μB": {"Co": 2.7, "Cr": 2.42, "Ti": 0.69}}, "ground_state": {"method": "r²SCAN+U", "program": "dft", "energy_above_hull_meV_per_atom": 11, "band_gap_eV": 0.64, "magnetic_order": "ferromagnetic", "kind_of_order_is_decided_in_this_method": false}, "notes_on_the_results": {"notes": ["Those differ slightly, which adds to the error of any difference between the runs, and can by itself fail a check.", "Both edges belong to the majority spin.", "HSE06's result is from a start with the d or f orbitals filled another way.", "From the usual start a spin shrank or turned over, and the run ended within 1 meV per atom of it, with no atom moved.", "The remaining notes are on the crystal's structure and ground state.", "The lowest calculated mixture of competing phases rests on the fitted energy of Co, with which that metal's compounds are usually off by 0.1 eV for each of its atoms, and seldom by over 0.3. Alloys and other metal-rich compounds of Co are left out in r²SCAN+U, and one of them might lower the mixture.", "The magnetic order is undecided, since the lowest states are too close to rank with confidence."]}, "run_times": {"this_property": ["HSE06 single point with band energies (36 atoms, 3×3×3 k-mesh, bands at 7 k-points, spin-polarised): 47 min on 32 vCPUs (AMD EPYC).", "PBEsol+U single point, 2 runs (36 atoms, 8 k-points, spin-polarised): 33 to 62 s each on 4 vCPUs (AMD EPYC).", "PBEsol+U search for the lowest filling of the orbitals (36 atoms, 8 k-points, spin-polarised, light settings): 11 min on 4 vCPUs (AMD EPYC).", "HSE06 single point with band energies (36 atoms, 3×3×3 k-mesh, bands at 7 k-points, spin-polarised): 2.7 min on 32 vCPUs (AMD EPYC).", "Together these used 27 vCPU-hours."]}}